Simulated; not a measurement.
{"formula": "La2RhAl3", "space_group": "P6_3/mmc", "property": "surface energy and work function", "of": {"face": "(1 0 -1 1)", "terminations": ["half a plane of La, with Al at 0.21 Å beneath it as cut", "half a plane of La, with La at 0.73 Å and 2 Al at 1.30 Å beneath it as cut"]}, "method": {"name": "r²SCAN on a slab", "program": "dft", "known_error": "In our r²SCAN tests, work functions were 0.2 eV too low on average and up to 0.7 (37 faces of 16 crystals), and five elements' mean surface energies within 21% of measurement; compounds' are untested."}, "notes": ["The surface stress is rough: in our test on one face of a metal, it went from 0.8 to 1.9 N/m with the mesh and the thickness.", "The cut leaves half of one plane on each side, and a face that ends in a whole plane can have very different values.", "The cut breaks 23.1 La–Al (3.23 to 3.35 Å), 9.4 La–Rh (3.39 Å), 6.8 Al–Al (2.71 to 3.09 Å), 6.8 La–La (3.35 to 3.50 Å) and 5.1 Rh–Al (2.69 Å) bonds per nm², for the two new faces together.", "The slab's two sides differ, so its energy and stress are their means, and any pair of numbers is in the order of the terminations.", "The slab is bare and stoichiometric. A learned potential (PET-OMat) chose its cut and starting positions, from which r²SCAN relaxed it, with its middle held. A reconstruction may have been missed, and no other thickness was tried."], "values": {"mean_surface_energy_J_per_m2": 1.18, "work_function_eV": [3.34, 2.61], "mean_tensile_surface_stress_averaged_over_directions_N_per_m": 1.5, "outer_atoms_move_out_from_slab_middle_A": [{"La": -0.2}, {"La": -0.19}]}, "structure": {"cell": {"a": 5.802, "c": 8.734}, "sites": [["La", "4f", "1/3", "2/3", 0.0584], ["Rh", "2a", 0, 0, 0], ["Al", "6h", 0.8444, 0.6888, 0.25]], "relaxed_in": "r²SCAN", "starting_structure": "a calculated one from the Alexandria database", "slab": {"atoms": 72, "thickness_A": 13.1, "surface_cell": {"a": 10.49, "b": 11.6, "gamma": 106.1}}}, "ground_state": {"method": "r²SCAN", "program": "dft", "energy_above_hull_meV_per_atom": 28, "magnetic_order": "none"}, "notes_on_the_results": {"notes": ["Another cut of this face gives 1.21 J/m², as the mean of its two sides.", "Another cut of this face gives 1.23 J/m²."]}, "run_times": {"this_property": ["The learned potential PET-OMat, first guess at the structure, which DFT may not use (12 atoms): 8 s on 4 vCPUs (Intel Xeon).", "The learned potential PET-OMat, screening and relaxations of candidate slabs, 3 runs (at most 112 atoms): from 35 s (1 face) to 3.4 min (12 faces) on 16 vCPUs (AMD EPYC), summing to 5.2 min.", "r²SCAN relaxation in a fixed cell, 6 runs (cell with vacuum): from 18 s (24 atoms, 49 k-points, 5 steps) to 7.8 min (72 atoms, 16 k-points, 11 steps) on 16 vCPUs, summing to 14 min.", "r²SCAN single point, 12 runs: from 7 s (12 atoms, 800 k-points) to 2.3 min (72 atoms, 30 k-points, cell with vacuum) on 16 vCPUs, summing to 10 min.", "Together these used 7.9 vCPU-hours.", "These runs were for 6 cuts of its faces together."]}}